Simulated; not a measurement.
{"formula": "Sr2Sb2O2Se3", "space_group": "C2/m", "property": "point defect", "of": {"defect": "Li on Sr's site"}, "method": {"name": "DD-RSH-CAM supercell at one k-point, with the atoms held where r²SCAN left them after a search in PBEsol, and corrected for its size", "program": "VASP 6.6.1, with our DFT code for the band gap and the permittivities, and pydefect 0.10.1 for the correction", "known_error": "Four deep acceptors' levels were 0.4 to 1.2 eV deeper than measured."}, "notes": ["Only the nearest neighbours are listed, so longer bonds may be left out.", "The remaining notes are on the crystal's structure and ground state.", "A measured crystal that otherwise matches it is reported with a distortion to a lower symmetry, which the calculated one lacks."], "caution": "Some of these results are doubtful; see the notes after them.", "structure": {"cell": {"a": 13.394, "b": 4.036, "c": 9.561, "beta": 123.43}, "sites": [["Sr", "4i", 0.1021, 0, 0.3938], ["Sb", "4i", 0.3082, 0, 0.8553], ["O", "4i", 0.3137, 0, 0.6547], ["Se", "2a", 0, 0, 0], ["Se", "4i", 0.3686, 0, 0.2966]], "relaxed_in": "r²SCAN", "starting_structure": "a calculated one from the Alexandria database"}, "values": {"host_band_gap_eV": 1.23, "stable_charges": [0, -1], "transition_levels": [{"charges": "0/-1", "above_valence_band_eV": 0.0, "below_conduction_band_eV": 1.23, "kind": "shallow acceptor"}]}, "ground_state": {"method": "r²SCAN", "program": "our DFT code", "energy_above_hull_meV_per_atom": 0, "magnetic_order": "none"}, "notes_on_the_results": {"notes": ["By its imaginary polar vibration the perfect crystal would distort at 0 K, and these numbers are for the undistorted form.", "Charges from +1 to −1 were calculated, in a supercell of 54 atoms whose images lie 10.1 Å apart. There, at one mean-value k-point, away from Γ, VASP relaxed nine defect structures with PBEsol, and then, with r²SCAN, the best at each charge that the defect held. A relaxation stops, often at its first step in the second functional, once it is predicted to gain under 4 meV more in the first or 8 meV in the second, and that gain is counted. One that runs out of steps may have up to 50 meV left. The size correction (after Kumagai and Oba) uses a static permittivity taken as 9 to over 200 by axis. In our DFT code's perturbation theory with r²SCAN a polar vibration is imaginary, at 20i cm⁻¹, so the crystal has no static permittivity of its own, and that vibration is taken as real and very soft.", "VASP then ran DD-RSH-CAM on two of the defect's structures and on the perfect cell, with the atoms held. Those are the states that were stable in r²SCAN or might become so, and the hybrid hasn't tested any other charge. The valence-band top is the perfect cell's highest level, moved by r²SCAN's step from its k-point to the true top, and the gap of 1.2 eV is DD-RSH-CAM's by our DFT code. These values leave out spin–orbit coupling, which narrows the ground state's gap by 0.06 eV. DD-RSH-CAM's share of exact exchange falls from 100% at short range to 10% at long range, which is the inverse of the crystal's electronic permittivity, and is half way between at 0.4 Å.", "As the Fermi level rises through the gap, the defect's charge goes from 0 to −1. (0/−1) is shallow: no deeper state of its hole was found, and a hydrogen-like model with a calculated band mass of 0.37 free-electron masses binds it by under 0.01 eV. No positive state was found to be stable in the gap.", "Counting from the valence-band top, the study from r²SCAN's energies, in HSE06's gap of 1.2 eV, has (0/−1) shallow, under 0.01 eV from the valence-band top by a hydrogen-like model.", "At a charge of −1, it has 3 O at 2.00 to 2.04 Å and 1 Se at 3.26 Å, where Sr had 3 O at 2.48 to 2.54 Å and 5 Se at 3.22 to 3.42 Å (of which 4 Se are now 3.88 to 4.24 Å away), and lies 0.9 Å off the site.", "In DD-RSH-CAM some of the charge is in a band at a charge of 0, so that state is left out.", "These further numbers aren't settled. A state at a charge of 0 isn't counted, since some of the charge is in a band. If it is counted, then by DD-RSH-CAM's own states, at 0 and −1, (0/−1) lies 0.04 eV inside the valence band. The energy of so spread a hole depends on the cell. At its one k-point, the perfect crystal's highest filled level lies 0.34 eV below the valence-band top, and the hole gains up to 0.17 eV by exchange with itself.", "A shallow level's depth isn't the hybrid's own, since the model takes its mass and permittivity from the study in r²SCAN. In our tests on nine oxides of Zn, Cd or main-group metals, DD-RSH-CAM's gap was always wider than the measured one, by 0.7 eV on average. So this gap may be too wide, and levels may lie nearer one edge or both than is given.", "The remaining notes are on the crystal's structure and ground state.", "Without spin–orbit coupling, a narrow gap in r²SCAN of a compound of Sb, Te, Hg or Tl can be too wide as well as too narrow."]}, "run_times": {"this_property": ["Our DFT code, r²SCAN DFPT permittivity and Born charges with their ground state (9 atoms, 108 k-points, 375-point k-mesh for the density and further k-points of its own for the field's response): 4.2 min on 16 vCPUs (Intel Xeon).", "Our DFT code, RPA@r²SCAN dielectric matrix at one q-point with its ground state (9 atoms, 3 k-points, 900 empty bands, 150 eV screening cutoff): 19 s on 16 vCPUs (Intel Xeon).", "Our DFT code, DD-RSH-CAM single point (9 atoms, 81 k-points): 2.3 min on 16 vCPUs (Intel Xeon).", "Our DFT code, DD-RSH-CAM's screened stand-in single point with band energies (9 atoms, 81 k-points, bands at 6 k-points): 3.5 min on 16 vCPUs (Intel Xeon).", "Our DFT code, r²SCAN single point (9 atoms, 48 k-points): 8 s on 4 vCPUs (Intel Xeon).", "Our DFT code, HSE06 single point with band energies (9 atoms, 81 k-points, bands at 6 k-points): 87 s on 16 vCPUs (AMD EPYC).", "Our DFT code, r²SCAN single point with band energies (9 atoms, 108 k-points, bands at 4 k-points): 9 s on 4 vCPUs (AMD EPYC).", "Our DFT code, r²SCAN DFPT Γ-point phonons, permittivity and Born charges with their ground state (9 atoms, 108 k-points, 375-point k-mesh for the density and further k-points of its own for the field's response): 7.3 min on 16 vCPUs (Intel Xeon).", "Our DFT code, r²SCAN DFPT Γ-point phonons with their ground state (9 atoms, 432 k-points): 4.2 min on 16 vCPUs (Intel Xeon).", "pydefect, finite-size charge corrections, 9 runs: 2 to 7 s each on 4 vCPUs, summing to 36 s.", "Its runs, timed or not, include those on the perfect crystal, and the semilocal search for the defect's structures."]}}